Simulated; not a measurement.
{"material": "amorphous Lu₀.₈Ti₀.₂O₁.₆ on Si", "family": "amorphous insulators on silicon, germanium and other cubic channels", "design": {"channel": "Si", "host": "Lu", "guest": "Ti", "share": 0.2, "nitrogen": 0}, "what": "one periodic stack of amorphous Lu₀.₈Ti₀.₂O₁.₆ and Si(001), with two interfaces", "formula": "Lu36Ti9O88Si88", "method": "A stack is periodic, with two abrupt interfaces on Si(001), and has no native oxide, interlayer, hydrogen or fixed charge. The insulator has just enough extra anions to take the electrons of the faces' cut bonds. The insulator was melted and quenched between the faces by the learned potential PET-MAD, with every mass set to 25 u, under restraints that keep the channel whole, its back bonds free of anions, the anions apart and the film unpolarised. Then r²SCAN relaxed it for up to about eight steps at one k-point, with the channel's inner planes held, and lined up the two sides by the potentials at their atoms. The insulator's edges are medians over 6 cells of the glass alone, which PET-MAD quenched and r²SCAN relaxed. They are from PBE0 with 1/ε∞ of exact exchange, in one snapshot of PET-MAD's zero-point and 300 K vibrations. The channel's edges are HSE06's at r²SCAN's lattice, with the valence edge raised as spin–orbit coupling raises r²SCAN's. The code is our DFT code, but for the channel's lattice and spin–orbit shift and the glass's ε∞, which are VASP's.", "check_against_measurements": {"summary": "This method failed its check, against internal photoemission from one group on 12 channels and photoemission from seven groups on silicon. Between channels, a change in the insulator's conduction edge over the channel's valence edge was 0.68 eV off (root mean square), where 0.5 was allowed and predicting no change gives 0.70. A change of insulator was 0.69 eV off for electrons, against 0.64, and 0.87 for holes, against 0.92. Without silica, both were about twice as far off as predicting no change. Against internal photoemission, the conduction edges of insulators other than silica lay 0.5 eV too low on silicon, on average, and 0.5 eV too high on germanium. Barriers for holes were 0.7 eV too high on average, and Al₂O₃'s and HfO₂'s on silicon 0.9 to 2.3 eV too high. Nine of the alloy channels weren't compared, SiGe among them. The channel's gap, which the barrier for electrons subtracts, is unchecked, as are the density, the permittivity and the bonds.", "properties": {}}, "caveats": ["The potential feels no long-range field, and it sets where the ions near the interface end up, and so the interface's dipole. Melting eight pairs again in r²SCAN moved their mean barriers by up to 0.7 eV, and the standard errors leave that out.", "A stack has a gap if r²SCAN gives it over 0.3 eV at its one k-point. The others are averaged in, and the mean is unsound if they are the majority.", "By our own rule, a cell is partly crystallised if its cations' strongest Bragg peak is over half a perfect crystal's. Glassy ones have 0.15 to 0.4 of it, and some lie between.", "The hybrid's gaps of these glasses can miss those of real films by about 2 eV either way. Silica's is 9.9 eV against a measured 8.9 (Afanas'ev and Stesmans, 2000)."], "against_photoemission": "This very pair wasn't compared. In the check's Lu₂O₃ on Si, the insulator's conduction edge over the channel's valence edge is 0.32 eV below one group's measured value, and the barrier for holes is 0.57 eV above what follows from that group's gap of the insulator. This design may miss by another amount.", "this_stack": {"electron_barrier_ev": 1.667, "hole_barrier_ev": 2.787, "r2scan_gap_at_one_k_point_ev": 0.668}, "mean_of_all_stacks": {"electron_barrier_ev": 1.556, "hole_barrier_ev": 2.899, "percent_with_a_gap": 90.0}, "partly_crystallised": false, "strongest_bragg_peak_of_the_cations": 0.219, "mean_atom_of_the_channel_faces": {"bonds_to_insulator_anions": 1.938, "bonds_to_insulator_cations": 0.0, "bonds_along_the_face": 0.0, "share_with_under_four_bonds": 0.062}, "largest_force_left_ev_angstrom": 0.434, "quench_ps": 13.8, "structure_from_learned_potential": {"lattice_angstrom": [[10.88, 0.0, 0.0], [0.0, 10.88, 0.0], [0.0, 0.0, 31.085]], "sites_fractional": [["Si", 0.0198, 0.0153, 0.4425], ["Si", 0.2365, 0.2295, 0.4396], ["Si", 0.0237, 0.5462, 0.4465], ["Si", 0.2426, 0.7429, 0.436], ["Si", 0.5251, 0.0268, 0.4335], ["Si", 0.7331, 0.2387, 0.4322], ["Si", 0.5293, 0.5215, 0.4365], ["Si", 0.7287, 0.7347, 0.4392], ["Si", 0.1223, 0.3832, 0.4016], ["Si", 0.3753, 0.1296, 0.3932], ["Si", 0.1237, 0.8775, 0.3946], ["Si", 0.3819, 0.6281, 0.3945], ["Si", 0.626, 0.3796, 0.3901], ["Si", 0.8793, 0.1216, 0.3955], ["Si", 0.6266, 0.8752, 0.393], ["Si", 0.8775, 0.6309, 0.3969], ["Si", 0.0031, 0.2547, 0.353], ["Si", 0.2506, 0.0003, 0.3504], ["Si", 0.9988, 0.7529, 0.3507], ["Si", 0.2507, 0.4992, 0.3529], ["Si", 0.4991, 0.2534, 0.3488], ["Si", 0.7541, 0.9998, 0.3503], ["Si", 0.5004, 0.7525, 0.3495], ["Si", 0.7578, 0.504, 0.3501], ["Si", 0.125, 0.125, 0.3062], ["Si", 0.375, 0.375, 0.3062], ["Si", 0.125, 0.625, 0.3062], ["Si", 0.375, 0.875, 0.3062], ["Si", 0.625, 0.125, 0.3062], ["Si", 0.875, 0.375, 0.3062], ["Si", 0.625, 0.625, 0.3062], ["Si", 0.875, 0.875, 0.3062], ["Si", 0.0, 0.0, 0.2625], ["Si", 0.25, 0.25, 0.2625], ["Si", 0.0, 0.5, 0.2625], ["Si", 0.25, 0.75, 0.2625], ["Si", 0.5, 0.0, 0.2625], ["Si", 0.75, 0.25, 0.2625], ["Si", 0.5, 0.5, 0.2625], ["Si", 0.75, 0.75, 0.2625], ["Si", 0.125, 0.375, 0.2187], ["Si", 0.375, 0.125, 0.2187], ["Si", 0.125, 0.875, 0.2187], ["Si", 0.375, 0.625, 0.2187], ["Si", 0.625, 0.375, 0.2187], ["Si", 0.875, 0.125, 0.2187], ["Si", 0.625, 0.875, 0.2187], ["Si", 0.875, 0.625, 0.2187], ["Si", 0.0, 0.25, 0.175], ["Si", 0.25, 0.0, 0.175], ["Si", 0.0, 0.75, 0.175], ["Si", 0.25, 0.5, 0.175], ["Si", 0.5, 0.25, 0.175], ["Si", 0.75, 0.0, 0.175], ["Si", 0.5, 0.75, 0.175], ["Si", 0.75, 0.5, 0.175], ["Si", 0.125, 0.125, 0.1312], ["Si", 0.375, 0.375, 0.1312], ["Si", 0.125, 0.625, 0.1312], ["Si", 0.375, 0.875, 0.1312], ["Si", 0.625, 0.125, 0.1312], ["Si", 0.875, 0.375, 0.1312], ["Si", 0.625, 0.625, 0.1312], ["Si", 0.875, 0.875, 0.1312], ["Si", 0.0038, 0.9958, 0.0877], ["Si", 0.2545, 0.2441, 0.0893], ["Si", 0.9999, 0.4992, 0.0885], ["Si", 0.2494, 0.7496, 0.0864], ["Si", 0.499, 0.0016, 0.0863], ["Si", 0.7471, 0.2511, 0.0867], ["Si", 0.4989, 0.4998, 0.0858], ["Si", 0.7472, 0.7518, 0.0885], ["Si", 0.1304, 0.3735, 0.048], ["Si", 0.3729, 0.1243, 0.0421], ["Si", 0.124, 0.8693, 0.0416], ["Si", 0.3696, 0.6258, 0.041], ["Si", 0.6189, 0.3666, 0.0409], ["Si", 0.8672, 0.1155, 0.0455], ["Si", 0.6229, 0.8753, 0.0431], ["Si", 0.8755, 0.6258, 0.0469], ["Si", 0.0306, 0.2135, 0.0157], ["Si", 0.2299, 0.0147, 0.9995], ["Si", 0.9794, 0.7574, 0.9995], ["Si", 0.2641, 0.473, 0.0006], ["Si", 0.4708, 0.264, 0.9945], ["Si", 0.7727, 0.9689, 0.9997], ["Si", 0.514, 0.7373, 0.9982], ["Si", 0.7321, 0.5202, 0.0061], ["O", 0.0169, 0.0424, 0.8959], ["O", 0.8789, 0.8654, 0.9894], ["O", 0.8955, 0.865, 0.6925], ["O", 0.3732, 0.0837, 0.855], ["O", 0.862, 0.4264, 0.5667], ["O", 0.6602, 0.2433, 0.6371], ["O", 0.1916, 0.6043, 0.7087], ["Lu", 0.5198, 0.4083, 0.6341], ["Lu", 0.6084, 0.5948, 0.9233], ["O", 0.4124, 0.2404, 0.6227], ["Lu", 0.9982, 0.2344, 0.8749], ["O", 0.2633, 0.6209, 0.7981], ["Lu", 0.3836, 0.3815, 0.5284], ["O", 0.8039, 0.409, 0.8506], ["O", 0.4554, 0.6469, 0.728], ["O", 0.6356, 0.1273, 0.4515], ["Lu", 0.3165, 0.4888, 0.7471], ["O", 0.4803, 0.3757, 0.7046], ["O", 0.497, 0.7598, 0.9464], ["Ti", 0.2893, 0.2341, 0.8407], ["Lu", 0.8937, 0.484, 0.7883], ["Lu", 0.6546, 0.0247, 0.5192], ["Lu", 0.1069, 0.577, 0.5497], ["Lu", 0.1929, 0.9302, 0.6136], ["O", 0.1856, 0.0764, 0.6638], ["O", 0.6218, 0.9974, 0.8764], ["O", 0.3588, 0.151, 0.7581], ["Ti", 0.8206, 0.7059, 0.8442], ["O", 0.1597, 0.1246, 0.8129], ["O", 0.9506, 0.6863, 0.5809], ["O", 0.6905, 0.4804, 0.6667], ["O", 0.7041, 0.7356, 0.8869], ["O", 0.6748, 0.9907, 0.6366], ["O", 0.1481, 0.6327, 0.4502], ["Lu", 0.5293, 0.2463, 0.7581], ["Ti", 0.0025, 0.3439, 0.5854], ["Lu", 0.7213, 0.9876, 0.7018], ["Ti", 0.4904, 0.7962, 0.7576], ["Lu", 0.0097, 0.9914, 0.8107], ["O", 0.7806, 0.8053, 0.4811], ["O", 0.2425, 0.3673, 0.8027], ["O", 0.9983, 0.1741, 0.5803], ["O", 0.9828, 0.3217, 0.8124], ["O", 0.1, 0.4745, 0.6087], ["O", 0.549, 0.3982, 0.5651], ["Lu", 0.6132, 0.4446, 0.8341], ["Lu", 0.6094, 0.5207, 0.729], ["O", 0.4966, 0.6046, 0.8677], ["Lu", 0.7156, 0.3495, 0.5336], ["O", 0.981, 0.6584, 0.7833], ["O", 0.014, 0.6921, 0.9546], ["O", 0.9776, 0.4079, 0.9151], ["O", 0.8672, 0.1065, 0.8384], ["Lu", 0.2968, 0.9777, 0.7893], ["Ti", 0.0588, 0.5568, 0.9203], ["Lu", 0.5283, 0.8345, 0.8758], ["O", 0.4817, 0.4439, 0.477], ["O", 0.9909, 0.9822, 0.4935], ["O", 0.733, 0.3912, 0.7566], ["O", 0.6967, 0.1552, 0.7364], ["Ti", 0.7951, 0.3791, 0.9087], ["O", 0.7583, 0.9112, 0.56], ["O", 0.5085, 0.199, 0.9512], ["O", 0.966, 0.1176, 0.7547], ["Lu", 0.1163, 0.7052, 0.8309], ["O", 0.1827, 0.587, 0.8819], ["Lu", 0.8155, 0.0001, 0.8936], ["O", 0.4871, 0.4495, 0.7827], ["O", 0.9795, 0.554, 0.4957], ["O", 0.6207, 0.242, 0.8204], ["Lu", 0.8382, 0.0743, 0.6035], ["O", 0.234, 0.0254, 0.554], ["Lu", 0.3681, 0.9041, 0.5286], ["O", 0.2133, 0.3433, 0.709], ["Lu", 0.205, 0.0209, 0.8947], ["Lu", 0.1197, 0.1522, 0.525], ["Lu", 0.9093, 0.8271, 0.5319], ["O", 0.6188, 0.6218, 0.995], ["O", 0.1761, 0.5101, 0.9616], ["O", 0.1119, 0.3501, 0.5399], ["O", 0.3653, 0.874, 0.7316], ["O", 0.4526, 0.8498, 0.8125], ["O", 0.6307, 0.6252, 0.453], ["Lu", 0.5459, 0.179, 0.8844], ["Lu", 0.0794, 0.4624, 0.6773], ["O", 0.1946, 0.2313, 0.8881], ["Ti", 0.3615, 0.6717, 0.5835], ["O", 0.3046, 0.5416, 0.5494], ["O", 0.2134, 0.7523, 0.5708], ["O", 0.76, 0.7367, 0.629], ["O", 0.9493, 0.6263, 0.8692], ["Lu", 0.103, 0.2663, 0.7634], ["O", 0.4052, 0.5881, 0.634], ["O", 0.2876, 0.2453, 0.4888], ["O", 0.489, 0.9784, 0.4815], ["O", 0.374, 0.3795, 0.9855], ["O", 0.977, 0.9202, 0.6041], ["O", 0.522, 0.0114, 0.5709], ["O", 0.4841, 0.7481, 0.5539], ["O", 0.2751, 0.963, 0.9541], ["O", 0.1234, 0.125, 0.9892], ["Lu", 0.6026, 0.8413, 0.6011], ["O", 0.2871, 0.813, 0.478], ["O", 0.7296, 0.0188, 0.9551], ["O", 0.8818, 0.8584, 0.8389], ["O", 0.1297, 0.8219, 0.6674], ["O", 0.3792, 0.8351, 0.6245], ["O", 0.7832, 0.3133, 0.4727], ["O", 0.8728, 0.1117, 0.6711], ["Lu", 0.0417, 0.7343, 0.7237], ["O", 0.729, 0.6088, 0.8047], ["Lu", 0.3344, 0.5122, 0.8479], ["Lu", 0.327, 0.1911, 0.6851], ["Lu", 0.8043, 0.2183, 0.7913], ["Ti", 0.5444, 0.124, 0.6263], ["O", 0.7777, 0.5009, 0.9565], ["O", 0.4185, 0.3304, 0.8602], ["Lu", 0.0305, 0.0142, 0.6987], ["Ti", 0.9224, 0.783, 0.637], ["O", 0.4965, 0.0843, 0.6794], ["O", 0.7335, 0.1682, 0.5522], ["O", 0.9251, 0.365, 0.644], ["O", 0.9547, 0.6296, 0.6688], ["O", 0.1784, 0.8888, 0.8429], ["O", 0.6234, 0.4042, 0.9038], ["O", 0.6335, 0.846, 0.7379], ["Lu", 0.3208, 0.7367, 0.6808], ["Lu", 0.8313, 0.5413, 0.6231], ["O", 0.9675, 0.3921, 0.7303], ["Lu", 0.7984, 0.2933, 0.6896], ["O", 0.1238, 0.1271, 0.4521], ["O", 0.8115, 0.2189, 0.9111], ["O", 0.1049, 0.9031, 0.7564]]}, "structure_after_r2scan": {"lattice_angstrom": [[10.88, 0.0, 0.0], [0.0, 10.88, 0.0], [0.0, 0.0, 31.085]], "sites_fractional": [["Si", 0.0248, 0.0255, 0.4385], ["Si", 0.2431, 0.2362, 0.4377], ["Si", 0.0345, 0.5314, 0.447], ["Si", 0.2364, 0.7447, 0.4362], ["Si", 0.5192, 0.0166, 0.4299], ["Si", 0.7296, 0.2342, 0.4326], ["Si", 0.5285, 0.508, 0.4418], ["Si", 0.7359, 0.7176, 0.4415], ["Si", 0.1306, 0.384, 0.3989], ["Si", 0.3745, 0.127, 0.3913], ["Si", 0.1219, 0.8767, 0.3934], ["Si", 0.3807, 0.6228, 0.3988], ["Si", 0.6257, 0.3791, 0.3915], ["Si", 0.8808, 0.1271, 0.3942], ["Si", 0.6292, 0.8618, 0.3956], ["Si", 0.8828, 0.6195, 0.398], ["Si", 0.0053, 0.2568, 0.3517], ["Si", 0.2484, 0.9992, 0.3493], ["Si", 0.9964, 0.7498, 0.3508], ["Si", 0.2544, 0.5023, 0.352], ["Si", 0.5003, 0.2531, 0.3487], ["Si", 0.7521, 0.9966, 0.3514], ["Si", 0.4989, 0.7467, 0.351], ["Si", 0.7565, 0.5024, 0.3503], ["Si", 0.125, 0.125, 0.3062], ["Si", 0.375, 0.375, 0.3062], ["Si", 0.125, 0.625, 0.3062], ["Si", 0.375, 0.875, 0.3062], ["Si", 0.625, 0.125, 0.3062], ["Si", 0.875, 0.375, 0.3062], ["Si", 0.625, 0.625, 0.3062], ["Si", 0.875, 0.875, 0.3062], ["Si", 0.0, 0.0, 0.2625], ["Si", 0.25, 0.25, 0.2625], ["Si", 0.0, 0.5, 0.2625], ["Si", 0.25, 0.75, 0.2625], ["Si", 0.5, 0.0, 0.2625], ["Si", 0.75, 0.25, 0.2625], ["Si", 0.5, 0.5, 0.2625], ["Si", 0.75, 0.75, 0.2625], ["Si", 0.125, 0.375, 0.2187], ["Si", 0.375, 0.125, 0.2187], ["Si", 0.125, 0.875, 0.2187], ["Si", 0.375, 0.625, 0.2187], ["Si", 0.625, 0.375, 0.2187], ["Si", 0.875, 0.125, 0.2187], ["Si", 0.625, 0.875, 0.2187], ["Si", 0.875, 0.625, 0.2187], ["Si", 0.0, 0.25, 0.175], ["Si", 0.25, 0.0, 0.175], ["Si", 0.0, 0.75, 0.175], ["Si", 0.25, 0.5, 0.175], ["Si", 0.5, 0.25, 0.175], ["Si", 0.75, 0.0, 0.175], ["Si", 0.5, 0.75, 0.175], ["Si", 0.75, 0.5, 0.175], ["Si", 0.125, 0.125, 0.1312], ["Si", 0.375, 0.375, 0.1312], ["Si", 0.125, 0.625, 0.1312], ["Si", 0.375, 0.875, 0.1312], ["Si", 0.625, 0.125, 0.1312], ["Si", 0.875, 0.375, 0.1312], ["Si", 0.625, 0.625, 0.1312], ["Si", 0.875, 0.875, 0.1312], ["Si", 0.0044, 0.9963, 0.0869], ["Si", 0.254, 0.2442, 0.0879], ["Si", 0.9989, 0.5006, 0.0884], ["Si", 0.2485, 0.7508, 0.0859], ["Si", 0.498, 0.0037, 0.0858], ["Si", 0.7459, 0.2523, 0.0862], ["Si", 0.4984, 0.5005, 0.0849], ["Si", 0.7468, 0.7527, 0.088], ["Si", 0.1301, 0.379, 0.0466], ["Si", 0.374, 0.1261, 0.0395], ["Si", 0.1253, 0.8717, 0.0399], ["Si", 0.3682, 0.6276, 0.04], ["Si", 0.6188, 0.3684, 0.0391], ["Si", 0.8646, 0.1161, 0.0446], ["Si", 0.6236, 0.879, 0.0425], ["Si", 0.8758, 0.6272, 0.046], ["Si", 0.032, 0.2137, 0.017], ["Si", 0.2293, 0.0183, 0.9964], ["Si", 0.9784, 0.76, 0.9989], ["Si", 0.263, 0.4768, 0.9981], ["Si", 0.4705, 0.269, 0.9921], ["Si", 0.7729, 0.9703, 0.9977], ["Si", 0.5132, 0.7418, 0.9984], ["Si", 0.7304, 0.5251, 0.0049], ["O", 0.0123, 0.0656, 0.8901], ["O", 0.8763, 0.8646, 0.9874], ["O", 0.8863, 0.9015, 0.6869], ["O", 0.3658, 0.1111, 0.8489], ["O", 0.8348, 0.4774, 0.5609], ["O", 0.6454, 0.2944, 0.6432], ["O", 0.1817, 0.6393, 0.7035], ["Lu", 0.5179, 0.4546, 0.6366], ["Lu", 0.6137, 0.6164, 0.9215], ["O", 0.4037, 0.2945, 0.6123], ["Lu", 0.9918, 0.258, 0.8687], ["O", 0.2572, 0.6504, 0.7939], ["Lu", 0.3557, 0.3903, 0.542], ["O", 0.801, 0.4266, 0.8473], ["O", 0.4495, 0.6804, 0.7243], ["O", 0.6326, 0.1164, 0.4399], ["Lu", 0.3103, 0.5202, 0.742], ["O", 0.4664, 0.4143, 0.7041], ["O", 0.4987, 0.7706, 0.9467], ["Ti", 0.2812, 0.2636, 0.8372], ["Lu", 0.8904, 0.5105, 0.7837], ["Lu", 0.6234, 0.1044, 0.5163], ["Lu", 0.1085, 0.6308, 0.5416], ["Lu", 0.2066, 0.9649, 0.6118], ["O", 0.1797, 0.1115, 0.6585], ["O", 0.6151, 0.0183, 0.8728], ["O", 0.3503, 0.1811, 0.7496], ["Ti", 0.8175, 0.7302, 0.8397], ["O", 0.1532, 0.1537, 0.8075], ["O", 0.9598, 0.7395, 0.574], ["O", 0.6883, 0.5314, 0.667], ["O", 0.7033, 0.759, 0.8831], ["O", 0.6673, 0.039, 0.6305], ["O", 0.1339, 0.6467, 0.4569], ["Lu", 0.5205, 0.2785, 0.7535], ["Ti", 0.9855, 0.3914, 0.5753], ["Lu", 0.7155, 0.0215, 0.6954], ["Ti", 0.4853, 0.8301, 0.753], ["Lu", 0.005, 0.0172, 0.8049], ["O", 0.8013, 0.7754, 0.4831], ["O", 0.24, 0.3941, 0.7973], ["O", 0.951, 0.2264, 0.5597], ["O", 0.9778, 0.3482, 0.806], ["O", 0.0714, 0.5312, 0.5982], ["O", 0.533, 0.4726, 0.569], ["Lu", 0.6106, 0.4675, 0.832], ["Lu", 0.6118, 0.5641, 0.7317], ["O", 0.4969, 0.6308, 0.8661], ["Lu", 0.6758, 0.407, 0.5298], ["O", 0.9761, 0.6858, 0.778], ["O", 0.0158, 0.6977, 0.9534], ["O", 0.9756, 0.4254, 0.9104], ["O", 0.8606, 0.1291, 0.8331], ["Lu", 0.2924, 0.0088, 0.7843], ["Ti", 0.0638, 0.5688, 0.9178], ["Lu", 0.5241, 0.8521, 0.8728], ["O", 0.4988, 0.4287, 0.485], ["O", 0.9857, 0.9971, 0.4883], ["O", 0.7272, 0.418, 0.7536], ["O", 0.6866, 0.1848, 0.7317], ["Ti", 0.7917, 0.3955, 0.9057], ["O", 0.7376, 0.9837, 0.5486], ["O", 0.5059, 0.2101, 0.9472], ["O", 0.9586, 0.1485, 0.7491], ["Lu", 0.1097, 0.7296, 0.8274], ["O", 0.1802, 0.609, 0.8777], ["Lu", 0.8105, 0.0223, 0.8895], ["O", 0.4801, 0.4881, 0.782], ["O", 0.0045, 0.498, 0.4963], ["O", 0.6106, 0.2675, 0.8161], ["Lu", 0.8245, 0.1284, 0.5991], ["O", 0.2196, 0.0485, 0.5503], ["Lu", 0.3579, 0.9255, 0.5263], ["O", 0.2034, 0.3797, 0.7024], ["Lu", 0.2, 0.0447, 0.89], ["Lu", 0.112, 0.18, 0.5225], ["Lu", 0.8882, 0.8774, 0.531], ["O", 0.6165, 0.6258, 0.9938], ["O", 0.1813, 0.5148, 0.9573], ["O", 0.151, 0.3483, 0.5547], ["O", 0.36, 0.9072, 0.7271], ["O", 0.4515, 0.8791, 0.8087], ["O", 0.6381, 0.6076, 0.4569], ["Lu", 0.5371, 0.1995, 0.8794], ["Lu", 0.0712, 0.4988, 0.6689], ["O", 0.1859, 0.2545, 0.8842], ["Ti", 0.3671, 0.6919, 0.5789], ["O", 0.298, 0.571, 0.5439], ["O", 0.227, 0.7873, 0.5663], ["O", 0.7593, 0.7851, 0.6169], ["O", 0.9429, 0.6473, 0.8638], ["Lu", 0.0991, 0.2956, 0.7574], ["O", 0.3888, 0.6208, 0.633], ["O", 0.2826, 0.269, 0.4869], ["O", 0.4803, 0.0009, 0.48], ["O", 0.3722, 0.3829, 0.9836], ["O", 0.9587, 0.9726, 0.5992], ["O", 0.4951, 0.0504, 0.567], ["O", 0.4859, 0.7781, 0.5507], ["O", 0.2687, 0.9765, 0.9489], ["O", 0.1208, 0.1286, 0.9881], ["Lu", 0.5894, 0.89, 0.5962], ["O", 0.2854, 0.8273, 0.4747], ["O", 0.7339, 0.0238, 0.9529], ["O", 0.8803, 0.8816, 0.8347], ["O", 0.1118, 0.8537, 0.6577], ["O", 0.3831, 0.8695, 0.623], ["O", 0.7428, 0.271, 0.483], ["O", 0.8655, 0.151, 0.6662], ["Lu", 0.0288, 0.766, 0.7184], ["O", 0.7222, 0.6336, 0.7987], ["Lu", 0.3359, 0.5405, 0.8424], ["Lu", 0.3194, 0.2309, 0.6776], ["Lu", 0.7956, 0.242, 0.7869], ["Ti", 0.5417, 0.176, 0.6179], ["O", 0.7769, 0.5108, 0.955], ["O", 0.4112, 0.3573, 0.8576], ["Lu", 0.0216, 0.0483, 0.6929], ["Ti", 0.9296, 0.8283, 0.6297], ["O", 0.4795, 0.1231, 0.6682], ["O", 0.6614, 0.2332, 0.5647], ["O", 0.9225, 0.3892, 0.6334], ["O", 0.9454, 0.6646, 0.6629], ["O", 0.1733, 0.9156, 0.8366], ["O", 0.621, 0.4257, 0.9006], ["O", 0.6279, 0.8767, 0.7311], ["Lu", 0.3164, 0.7666, 0.6771], ["Lu", 0.8182, 0.59, 0.6182], ["O", 0.9613, 0.4289, 0.723], ["Lu", 0.7973, 0.3321, 0.6864], ["O", 0.1294, 0.135, 0.4496], ["O", 0.8056, 0.2345, 0.9068], ["O", 0.0979, 0.9339, 0.749]]}, "definitions": "The barrier for holes is the channel's valence edge less the insulator's, and that for electrons is the insulator's conduction edge less the channel's. By our own rule, the glass's valence edge passes over one filled level for every 20 anions, which in oxides usually puts it 0.2 to 0.7 eV under the highest, and with nitrogen can put it further. Its conduction edge passes over up to as many empty levels that are spread over fewer than ten atoms.", "run_times": ["r²SCAN and HSE06 on the channel's crystal in our DFT code (8 atoms): 26 s on 16 vCPUs (Intel Xeon).", "melt, quench and vibrations of the glass with PET-MAD, 6 runs (104 atoms): 2,195 to 2,573 s each on 4 vCPUs (AMD EPYC).", "r²SCAN relaxation of the glass in our DFT code, 6 runs (104 atoms): 209 to 984 s each on 16 vCPUs (AMD EPYC, Intel Xeon).", "levels of the glass in our DFT code, once with HSE06 and twice with dielectric-dependent PBE0, 6 runs (104 atoms): 580 to 1,068 s each on 16 vCPUs (AMD EPYC, Intel Xeon).", "melt and quench of the insulator on the channel with PET-MAD, 10 runs (221 atoms): 484 to 1,333 s each on 16 vCPUs (AMD EPYC, Intel Xeon).", "r²SCAN relaxation of the stack in our DFT code, 10 runs (221 atoms): 164 to 284 s each on 16 vCPUs (AMD EPYC)."]}